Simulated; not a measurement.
{"formula": "Sc2Ni4GaGe3", "space_group": "P-4m2", "property": "plasma frequency and Fermi velocity", "method": {"name": "r²SCAN", "program": "The DFT code and BoltzTraP2 26.3.1", "known_error": "In our tests on 28 metals, its plasma frequencies missed the measured ones by 13% in the median and were mostly too high, most of all in the magnets Fe and FeSn, at 1.7 and 2.6 times the measured."}, "notes": ["BoltzTraP2 interpolated the bands from 845 irreducible k-points. The sums over the Fermi surface are at 300 K, without spin–orbit coupling. The plasma frequency is Drude's, unscreened. All electrons are taken to have one mean free path λ, which isn't calculated. Correlations that make electrons heavier are left out.", "These are the figures of the magnetic order that is given, and can change much with that order."], "caution": "The crystal's structure or ground state is in some doubt; see the notes after the results.", "values": {"plasma_frequency_eV": 4.59, "rms_fermi_velocity_1e5_m_per_s": 4.71, "resistivity_times_mean_free_path_1e-16_ohm_m2": 11.8, "lowest_plasma_frequency_eV": 4.14, "highest_plasma_frequency_eV": 4.8, "resistivity_times_mean_free_path_along_best_axis_1e-16_ohm_m2": 10.7, "resistivity_times_mean_free_path_along_worst_axis_1e-16_ohm_m2": 14.9, "spin_polarisation_of_current_percent": 16}, "structure": {"cell": {"a": 3.843, "c": 9.965}, "sites": [["Sc", "2g", 0, 0.5, 0.2502], ["Ni", "1a", 0, 0, 0], ["Ni", "1b", 0.5, 0.5, 0], ["Ni", "2g", 0, 0.5, 0.6382], ["Ga", "1c", 0.5, 0.5, 0.5], ["Ge", "1d", 0, 0, 0.5], ["Ge", "2g", 0, 0.5, 0.8637]], "relaxed_in": "r²SCAN", "starting_structure": "a calculated one from the Alexandria database"}, "ground_state": {"method": "r²SCAN", "program": "dft", "energy_above_hull_meV_per_atom": 51, "magnetic_order": "ferromagnetic", "kind_of_order_is_decided_in_this_method": false}, "notes_on_the_results": {"notes": ["The plasma frequency is 4.80 eV in the ab plane and 4.14 along c, with a root mean square of 4.59.", "The resistivity times λ is 10.7 × 10⁻¹⁶ Ω m² in the ab plane and 14.9 along c, with a harmonic mean of 11.8.", "The mean plasma frequency is 3.49 eV for the majority spin and 2.97 eV for the minority spin, which add in squares. In these sums the two spins have 0.27 and 0.27 states per eV and atom, with root-mean-square velocities of 5.08 and 4.31 × 10⁵ m/s. With one relaxation time, the current's spin polarisation is 16%, in favour of the majority spin.", "The remaining notes are on the crystal's structure and ground state.", "The magnetic order is undecided, since the lowest states are too close to rank with confidence. DFT often gives a metal weak moments that the real one lacks, so this one's may not be real."]}, "run_times": {"this_property": ["r²SCAN single point with band energies, 8 runs (10 atoms, 784 k-points, spin-polarised): from 32 s (bands at 320 k-points) to 90 s (bands at 422 k-points) on 16 vCPUs, summing to 6.1 min.", "BoltzTraP2, band interpolation and Boltzmann transport, 4 runs (10 atoms, 15 bands): from 9 s (60 irreducible k-points) to 15 s (845 irreducible k-points) on 4 vCPUs (AMD EPYC), summing to 44 s.", "Together these used 1.7 vCPU-hours."]}}